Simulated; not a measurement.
{"formula": "Al", "space_group": "Fm-3m", "property": "vacancy", "of": {"defect": "Al vacancy", "charge": 0}, "method": {"name": "r²SCAN supercell, relaxed in a fixed cell", "program": "dft", "known_error": "In 25 pure metals the vacancy's energy was 0.3 eV from the measured one on average and up to 1.1 eV off; no alloy or metallic compound was checked, and of magnetic compounds only two oxides, whose O vacancies were 0.3 and 0.9 eV too high."}, "notes": ["It is in a supercell of 48 atoms that repeats every 9.8 Å.", "Its cell was run without spin, so no moment was looked for."], "caution": "The crystal's structure or ground state is in some doubt; see the notes after the results.", "values": {"formation_energy_with_its_atom_put_in_its_element_eV": 0.74, "the_same_with_no_atom_moved_eV": 0.79, "element_as": "fcc Al (space group Fm-3m)", "change_of_net_moment_muB": null}, "measured": ["The measured formation enthalpy of a vacancy is 0.66 eV, by positron annihilation (quoted from Kraftmakher's compilation).", "Measured on Al (Fm-3m): vacancy formation energy 0.69 eV (bulk).", "Measured on Al (fcc, Fm-3m): vacancy formation energy 0.68 eV (muon trapping).", "Measured on Al (fcc, Fm-3m): vacancy formation energy 0.66 eV (monovacancy, quenching)."], "structure": {"cell": {"a": 3.993}, "sites": [["Al", "4a", 0, 0, 0]], "relaxed_in": "r²SCAN", "starting_structure": "a measured one from the Crystallography Open Database"}, "ground_state": {"method": "r²SCAN", "program": "dft", "energy_above_hull_meV_per_atom": 0, "magnetic_order": "none"}, "notes_on_the_results": {"notes": ["Relaxing moves the nearest atoms: 12 Al by 0.03 Å inwards on average.", "A learned potential (PET-OMat) gave DFT its first guess, and found no other low minimum by pushing the atoms around this vacancy.", "The remaining notes are on the crystal's structure and ground state.", "Learned potentials relaxed some other structures of this formula and put them higher, and DFT didn't calculate them, so one may still be lower."]}, "run_times": {"this_property": ["The learned potential PET-OMat, relaxations of a supercell with a vacancy (47 atoms, 1 defect position): 24 s on 16 vCPUs (AMD EPYC).", "r²SCAN relaxation in a fixed cell, 2 runs (3×3×3 k-mesh, 3 steps): 28 s (48 atoms) and 37 s (47 atoms) on 16 vCPUs (Intel Xeon).", "r²SCAN single point, 2 runs (1 atom): 2 s (1,296 k-points) and 15 s (10,080 k-points) on 4 vCPUs (Intel Xeon).", "r²SCAN single point, 2 runs (47 atoms): 8 s (3×3×3 k-mesh) and 57 s (210 k-points) on 16 vCPUs (Intel Xeon).", "Together these used 42 vCPU-minutes.", "Its runs, timed or not, include those on the perfect crystal, but not any shared ones behind its element's energy."]}}